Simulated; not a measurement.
{"formula": "MgZrRh2", "space_group": "P4/mmm", "property": "electric field gradients and quadrupole couplings", "method": {"name": "r²SCAN", "program": "dft", "known_error": "In our tests on 74 crystals, 83 quadrupole couplings of various elements lay typically 10% from the measured ones, and within 25% four times in five, though small ones can be far off."}, "notes": ["The gradients are for atoms at rest. Vzz is the tensor's principal value of largest size. A coupling is the size of eQVzz/h, for the isotope's tabulated quadrupole moment Q (Stone, IAEA, INDC(NDS)-0833, 2021)."], "caution": "Some of these results are doubtful; see the notes after them.", "values": {"sites": {"Mg": {"Vzz_1e21_V_per_m2": 0.01}, "Zr": {"Vzz_1e21_V_per_m2": 2.78, "asymmetry": 0.0, "isotope": "91Zr", "quadrupole_coupling_size_MHz": 11.8, "highest_NQR_line_MHz": 3.55}, "Rh": {"Vzz_1e21_V_per_m2": -5.68, "asymmetry": 0.0}}}, "structure": {"cell": {"a": 3.239, "c": 6.224}, "sites": [["Mg", "1a", 0, 0, 0], ["Zr", "1b", 0, 0, 0.5], ["Rh", "2h", 0.5, 0.5, 0.2514]], "relaxed_in": "r²SCAN", "starting_structure": "a calculated one from the Open Quantum Materials Database"}, "ground_state": {"method": "r²SCAN", "program": "dft", "energy_above_hull_meV_per_atom": 29, "magnetic_order": "none"}, "notes_on_the_results": {"notes": ["At Zr and Rh, a coarser mesh of k-points may change the gradient by up to a quarter, or by 0.04 × 10²¹ V/m² where it is small.", "At Mg the asymmetry comes out as 0.00, with Vzz along c, and 25Mg's coupling and highest NQR line as 0.046 and 0.014 MHz. Only Vzz is given as a value, and it shows only that the gradient is near zero, since in a metal so small a one may be mostly the k-mesh's noise.", "The remaining notes are on the crystal's structure and ground state.", "The crystal lies 29 meV per atom above another structure of this formula, one from the Materials Project in space group Fm-3m."]}, "run_times": {"this_property": ["r²SCAN single point with electric field gradients (4 atoms, 15,000 k-points): 16 s on 16 vCPUs (Intel Xeon).", "r²SCAN single point with electric field gradients (4 atoms, 5,832 k-points): 30 s on 4 vCPUs (Intel Xeon).", "Together these used 6.3 vCPU-minutes."]}}